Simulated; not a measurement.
{"formula": "SrZnOSe", "space_group": "Pnma", "property": "spin–orbit splittings at the band edges", "method": {"name": "r²SCAN with spin–orbit coupling", "program": "dft", "known_error": "In our tests on 11 semiconductors with no atom heavier than tellurium, r²SCAN's split-off energies were typically 5% under the measured ones (in Carrier and Wei, arXiv:cond-mat/0403409), while its gaps are usually too narrow, and its spin splittings have had only one test against measurement (Sakano et al., arXiv:1205.3005)."}, "notes": ["The bands, and so the gap, were made self-consistent with spin–orbit coupling, with no atom moved.", "The crystal has an inversion, which with time reversal keeps every level twofold, so no band's spins are split.", "The remaining notes are on the crystal's structure and ground state.", "The gap in r²SCAN is typically 20 to 30% too narrow, by our tests."], "caution": "Some of these results are doubtful; see the notes after them.", "structure": {"cell": {"a": 6.13, "b": 4.053, "c": 13.537}, "sites": [["Sr", "4c", 0.2424, 0.25, 0.1017], ["Zn", "4c", 0.161, 0.25, 0.8108], ["O", "4c", 0.3392, 0.25, 0.6934], ["Se", "4c", 0.2423, 0.25, 0.413]], "relaxed_in": "r²SCAN", "starting_structure": "a calculated one from the Open Quantum Materials Database"}, "values": {"r²SCAN_gap_without_the_coupling_eV": 2.62, "r²SCAN_gap_with_the_coupling_eV": 2.57, "valence_top_at": "Γ", "conduction_bottom_at": "Γ", "valence_spin_splitting_meV": 0, "valence_spin_splitting_coefficient_α_eV_Å": 0, "conduction_spin_splitting_meV": 0, "conduction_spin_splitting_coefficient_α_eV_Å": 0}, "ground_state": {"method": "r²SCAN", "program": "dft", "energy_above_hull_meV_per_atom": 21, "magnetic_order": "none"}, "notes_on_the_results": {"notes": ["Without the coupling, the valence edge at Γ has three levels within 239 meV. With it, the second pair of levels there lies 144 meV lower than the first, and the third 370 meV lower. The closest fit to one threefold level has a split-off energy of 246 meV. That doesn't count as a value, since without the coupling another level lies only 177 meV beyond them, and may be among those pairs.", "Without the coupling, the conduction edge isn't a threefold level that lies clear of the other bands, so it gets no split-off energy.", "The remaining notes are on the crystal's structure and ground state.", "Another structure of this formula, one from OQMD in space group P6_3mc, lies 21 meV per atom below the crystal."]}, "run_times": {"this_property": ["r²SCAN+SOC single point with band energies (16 atoms, 30 k-points, with a search for the band edges over many further k-points): 25 s on 16 vCPUs (AMD EPYC)."]}}